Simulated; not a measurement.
{"material": "amorphous Sr₀.₇Al₀.₃O₁.₁₅ on 4H-SiC", "family": "amorphous insulators on GaN and silicon carbide", "design": {"channel": "4H-SiC", "host": "Sr", "guest": "Al", "share": 0.3, "nitrogen": 0}, "what": "one periodic stack of amorphous Sr₀.₇Al₀.₃O₁.₁₅ and 4H-SiC(0001), with two interfaces", "formula": "Al14Sr33C120H24O66Si120", "method": "Quenched from the melt with the learned potential PET-MAD, and partly relaxed in r²SCAN with the channel's inner planes held. The barriers use this stack's line-up, HSE06 edges for the channel, and dielectric-dependent PBE0 edges for the vibrating glass. The channel is two mirrored halves, whose backs are capped with hydrogen and face each other across a gap.", "check_against_measurements": {"summary": "Barriers for holes were compared with 18 photoemission values from three groups, mostly of simple oxides on GaN. A change of insulator within one group's values was 0.63 eV off, against 1.03 eV for predicting no change, but among the metal oxides alone it was hardly better than predicting no change. Barriers for electrons failed the same check (1.6 eV off, no better than no change), and oxynitrides, the interface's own dipole and the other properties are unchecked.", "properties": {"barrier for holes": {"bar": "missed, with an error in a change of 0.63 eV, where 0.5 was allowed and predicting no change gives 1.03", "least_change_taken_as_resolved": "0.65 eV"}}, "failed": {"barrier for electrons": "an error in a change of 1.63 eV, against a bar of 0.50 and 1.60 for predicting no change"}}, "known_limit": "Against 12 measured cases on GaN and SiC, ten of this method's conduction edges were within about 0.8 eV, as often high as low. MgO's was about 3 eV too low, and that of an oxide of Al and Ti 1.5 eV too high. So a change in the barrier for electrons between insulators was no better than predicting none.", "caveats": ["By our own rule, a cell is partly crystallised if its cations' strongest Bragg peak is over half a perfect crystal's. Glassy ones have 0.15 to 0.4 of it, and some lie between.", "The hybrid's gaps of these glasses can miss those of real films by about 2 eV either way. Silica's is 9.9 eV against a measured 8.9 (Afanas'ev and Stesmans, 2000), and MgO's barriers on GaN are 2.3 eV for holes and 0.1 for electrons, against a measured 1.2 and 2.8 (Supardan and colleagues, 2019)."], "quench_ps": 13.8, "partly_crystallised": false, "strongest_bragg_peak_of_the_cations": 0.177, "barriers_ev": {"electrons": -0.835, "holes": 2.98}, "r2scan_gap_at_one_k_point_ev": 1.403, "largest_force_left_ev_angstrom": 0.266, "structure_from_learned_potential": {"lattice_angstrom": [[9.228, 5.328, 0.0], [-9.228, 5.328, 0.0], [0.0, 0.0, 50.354]], "sites_fractional": [["Si", 0.9948, 0.4913, 0.544], ["Si", 0.1716, 0.8414, 0.5442], ["Si", 0.0039, 0.0025, 0.5457], ["Si", 0.1746, 0.3376, 0.5459], ["Si", 0.3283, 0.6709, 0.5455], ["Si", 0.3342, 0.168, 0.5419], ["Si", 0.5051, 0.5069, 0.5417], ["Si", 0.6583, 0.8304, 0.5457], ["Si", 0.5036, 0.0082, 0.5454], ["Si", 0.6689, 0.3414, 0.5425], ["Si", 0.8413, 0.6736, 0.5457], ["Si", 0.8386, 0.1654, 0.5462], ["C", 0.1621, 0.6665, 0.5324], ["C", 0.3379, 0.004, 0.5309], ["C", 0.1677, 0.1691, 0.5319], ["C", 0.3359, 0.5065, 0.5321], ["C", 0.4968, 0.8368, 0.5324], ["C", 0.5004, 0.3363, 0.5301], ["C", 0.6726, 0.6722, 0.5319], ["C", 0.8319, 0.9971, 0.5333], ["C", 0.673, 0.1727, 0.5328], ["C", 0.8354, 0.5048, 0.5314], ["C", 0.0038, 0.8383, 0.5319], ["C", 0.0039, 0.33, 0.5321], ["Si", 0.1658, 0.6665, 0.4947], ["Si", 0.3341, 0.0002, 0.494], ["Si", 0.166, 0.1669, 0.4944], ["Si", 0.3331, 0.5012, 0.4945], ["Si", 0.4992, 0.8339, 0.4948], ["Si", 0.5, 0.3336, 0.4934], ["Si", 0.6684, 0.6684, 0.4944], ["Si", 0.833, 0.9993, 0.4952], ["Si", 0.6682, 0.1674, 0.4948], ["Si", 0.834, 0.5013, 0.4942], ["Si", 0.0003, 0.8341, 0.4946], ["Si", 0.0006, 0.3321, 0.4947], ["C", 0.1667, 0.5, 0.4818], ["C", 0.3333, 0.8333, 0.4818], ["C", 0.1667, 1.0, 0.4818], ["C", 0.3333, 0.3333, 0.4818], ["C", 0.5, 0.6667, 0.4818], ["C", 0.5, 0.1667, 0.4818], ["C", 0.6667, 0.5, 0.4818], ["C", 0.8333, 0.8333, 0.4818], ["C", 0.6667, 1.0, 0.4818], ["C", 0.8333, 0.3333, 0.4818], ["C", 0.0, 0.6667, 0.4818], ["C", 0.0, 0.1667, 0.4818], ["Si", 0.1667, 0.5, 0.4442], ["Si", 0.3333, 0.8333, 0.4442], ["Si", 0.1667, 1.0, 0.4442], ["Si", 0.3333, 0.3333, 0.4442], ["Si", 0.5, 0.6667, 0.4442], ["Si", 0.5, 0.1667, 0.4442], ["Si", 0.6667, 0.5, 0.4442], ["Si", 0.8333, 0.8333, 0.4442], ["Si", 0.6667, 1.0, 0.4442], ["Si", 0.8333, 0.3333, 0.4442], ["Si", 0.0, 0.6667, 0.4442], ["Si", 0.0, 0.1667, 0.4442], ["C", 0.1667, 0.6667, 0.4317], ["C", 0.3333, 0.0, 0.4317], ["C", 0.1667, 0.1667, 0.4317], ["C", 0.3333, 0.5, 0.4317], ["C", 0.5, 0.8333, 0.4317], ["C", 0.5, 0.3333, 0.4317], ["C", 0.6667, 0.6667, 0.4317], ["C", 0.8333, 0.0, 0.4317], ["C", 0.6667, 0.1667, 0.4317], ["C", 0.8333, 0.5, 0.4317], ["C", 0.0, 0.8333, 0.4317], ["C", 0.0, 0.3333, 0.4317], ["Si", 0.1667, 0.6667, 0.3942], ["Si", 0.3333, 0.0, 0.3942], ["Si", 0.1667, 0.1667, 0.3942], ["Si", 0.3333, 0.5, 0.3942], ["Si", 0.5, 0.8333, 0.3942], ["Si", 0.5, 0.3333, 0.3942], ["Si", 0.6667, 0.6667, 0.3942], ["Si", 0.8333, 0.0, 0.3942], ["Si", 0.6667, 0.1667, 0.3942], ["Si", 0.8333, 0.5, 0.3942], ["Si", 0.0, 0.8333, 0.3942], ["Si", 0.0, 0.3333, 0.3942], ["C", 1.0, 0.5, 0.3818], ["C", 0.1667, 0.8333, 0.3818], ["C", 0.0, 0.0, 0.3818], ["C", 0.1667, 0.3333, 0.3818], ["C", 0.3333, 0.6667, 0.3818], ["C", 0.3333, 0.1667, 0.3818], ["C", 0.5, 0.5, 0.3818], ["C", 0.6667, 0.8333, 0.3818], ["C", 0.5, 1.0, 0.3818], ["C", 0.6667, 0.3333, 0.3818], ["C", 0.8333, 0.6667, 0.3818], ["C", 0.8333, 0.1667, 0.3818], ["Si", 1.0, 0.5, 0.3442], ["Si", 0.1667, 0.8333, 0.3442], ["Si", 0.0, 0.0, 0.3442], ["Si", 0.1667, 0.3333, 0.3442], ["Si", 0.3333, 0.6667, 0.3442], ["Si", 0.3333, 0.1667, 0.3442], ["Si", 0.5, 0.5, 0.3442], ["Si", 0.6667, 0.8333, 0.3442], ["Si", 0.5, 1.0, 0.3442], ["Si", 0.6667, 0.3333, 0.3442], ["Si", 0.8333, 0.6667, 0.3442], ["Si", 0.8333, 0.1667, 0.3442], ["C", 0.1667, 0.6667, 0.3317], ["C", 0.3333, 0.0, 0.3317], ["C", 0.1667, 0.1667, 0.3317], ["C", 0.3333, 0.5, 0.3317], ["C", 0.5, 0.8333, 0.3317], ["C", 0.5, 0.3333, 0.3317], ["C", 0.6667, 0.6667, 0.3317], ["C", 0.8333, 0.0, 0.3317], ["C", 0.6667, 0.1667, 0.3317], ["C", 0.8333, 0.5, 0.3317], ["C", 0.0, 0.8333, 0.3317], ["C", 0.0, 0.3333, 0.3317], ["H", 0.1667, 0.6667, 0.3104], ["H", 0.3333, 0.0, 0.3104], ["H", 0.1667, 0.1667, 0.3104], ["H", 0.3333, 0.5, 0.3104], ["H", 0.5, 0.8333, 0.3104], ["H", 0.5, 0.3333, 0.3104], ["H", 0.6667, 0.6667, 0.3104], ["H", 0.8333, 0.0, 0.3104], ["H", 0.6667, 0.1667, 0.3104], ["H", 0.8333, 0.5, 0.3104], ["H", 0.0, 0.8333, 0.3104], ["H", 0.0, 0.3333, 0.3104], ["Si", 0.0006, 0.5012, 0.9966], ["Si", 0.1651, 0.8376, 0.998], ["Si", 0.0009, 0.0072, 0.0023], ["Si", 0.1685, 0.3371, 0.9988], ["Si", 0.3379, 0.6701, 0.9993], ["Si", 0.3313, 0.1684, 0.9985], ["Si", 0.5092, 0.5062, 0.9988], ["Si", 0.6698, 0.8398, 0.9998], ["Si", 0.4974, 0.9982, 1.0], ["Si", 0.6638, 0.3329, 0.0092], ["Si", 0.8369, 0.6785, 0.999], ["Si", 0.8337, 0.1728, 0.9984], ["C", 0.1668, 0.6692, 0.0104], ["C", 0.3323, 0.0015, 0.0116], ["C", 0.1697, 0.1723, 0.0131], ["C", 0.3384, 0.5034, 0.0115], ["C", 0.5011, 0.8357, 0.0132], ["C", 0.4978, 0.3348, 0.0132], ["C", 0.6708, 0.6729, 0.0124], ["C", 0.8328, 0.0063, 0.013], ["C", 0.6646, 0.1657, 0.0129], ["C", 0.833, 0.504, 0.0109], ["C", 0.002, 0.837, 0.0131], ["C", 0.0008, 0.3382, 0.0118], ["Si", 0.1669, 0.6669, 0.0488], ["Si", 0.3321, 0.9995, 0.0494], ["Si", 0.1673, 0.1679, 0.0499], ["Si", 0.3343, 0.5008, 0.0492], ["Si", 0.4997, 0.8331, 0.05], ["Si", 0.4982, 0.3333, 0.0508], ["Si", 0.6674, 0.6683, 0.0497], ["Si", 0.8332, 0.0014, 0.05], ["Si", 0.6663, 0.1651, 0.0508], ["Si", 0.8346, 0.5019, 0.0501], ["Si", 0.0004, 0.8339, 0.05], ["Si", 0.0008, 0.3344, 0.0492], ["C", 0.1667, 0.5, 0.0624], ["C", 0.3333, 0.8333, 0.0624], ["C", 0.1667, 1.0, 0.0624], ["C", 0.3333, 0.3333, 0.0624], ["C", 0.5, 0.6667, 0.0624], ["C", 0.5, 0.1667, 0.0624], ["C", 0.6667, 0.5, 0.0624], ["C", 0.8333, 0.8333, 0.0624], ["C", 0.6667, 1.0, 0.0624], ["C", 0.8333, 0.3333, 0.0624], ["C", 0.0, 0.6667, 0.0624], ["C", 0.0, 0.1667, 0.0624], ["Si", 0.1667, 0.5, 0.1], ["Si", 0.3333, 0.8333, 0.1], ["Si", 0.1667, 1.0, 0.1], ["Si", 0.3333, 0.3333, 0.1], ["Si", 0.5, 0.6667, 0.1], ["Si", 0.5, 0.1667, 0.1], ["Si", 0.6667, 0.5, 0.1], ["Si", 0.8333, 0.8333, 0.1], ["Si", 0.6667, 1.0, 0.1], ["Si", 0.8333, 0.3333, 0.1], ["Si", 0.0, 0.6667, 0.1], ["Si", 0.0, 0.1667, 0.1], ["C", 0.1667, 0.6667, 0.1125], ["C", 0.3333, 0.0, 0.1125], ["C", 0.1667, 0.1667, 0.1125], ["C", 0.3333, 0.5, 0.1125], ["C", 0.5, 0.8333, 0.1125], ["C", 0.5, 0.3333, 0.1125], ["C", 0.6667, 0.6667, 0.1125], ["C", 0.8333, 0.0, 0.1125], ["C", 0.6667, 0.1667, 0.1125], ["C", 0.8333, 0.5, 0.1125], ["C", 0.0, 0.8333, 0.1125], ["C", 0.0, 0.3333, 0.1125], ["Si", 0.1667, 0.6667, 0.15], ["Si", 0.3333, 0.0, 0.15], ["Si", 0.1667, 0.1667, 0.15], ["Si", 0.3333, 0.5, 0.15], ["Si", 0.5, 0.8333, 0.15], ["Si", 0.5, 0.3333, 0.15], ["Si", 0.6667, 0.6667, 0.15], ["Si", 0.8333, 0.0, 0.15], ["Si", 0.6667, 0.1667, 0.15], ["Si", 0.8333, 0.5, 0.15], ["Si", 0.0, 0.8333, 0.15], ["Si", 0.0, 0.3333, 0.15], ["C", 1.0, 0.5, 0.1624], ["C", 0.1667, 0.8333, 0.1624], ["C", 0.0, 0.0, 0.1624], ["C", 0.1667, 0.3333, 0.1624], ["C", 0.3333, 0.6667, 0.1624], ["C", 0.3333, 0.1667, 0.1624], ["C", 0.5, 0.5, 0.1624], ["C", 0.6667, 0.8333, 0.1624], ["C", 0.5, 1.0, 0.1624], ["C", 0.6667, 0.3333, 0.1624], ["C", 0.8333, 0.6667, 0.1624], ["C", 0.8333, 0.1667, 0.1624], ["Si", 1.0, 0.5, 0.2], ["Si", 0.1667, 0.8333, 0.2], ["Si", 0.0, 0.0, 0.2], ["Si", 0.1667, 0.3333, 0.2], ["Si", 0.3333, 0.6667, 0.2], ["Si", 0.3333, 0.1667, 0.2], ["Si", 0.5, 0.5, 0.2], ["Si", 0.6667, 0.8333, 0.2], ["Si", 0.5, 1.0, 0.2], ["Si", 0.6667, 0.3333, 0.2], ["Si", 0.8333, 0.6667, 0.2], ["Si", 0.8333, 0.1667, 0.2], ["C", 0.1667, 0.6667, 0.2125], ["C", 0.3333, 0.0, 0.2125], ["C", 0.1667, 0.1667, 0.2125], ["C", 0.3333, 0.5, 0.2125], ["C", 0.5, 0.8333, 0.2125], ["C", 0.5, 0.3333, 0.2125], ["C", 0.6667, 0.6667, 0.2125], ["C", 0.8333, 0.0, 0.2125], ["C", 0.6667, 0.1667, 0.2125], ["C", 0.8333, 0.5, 0.2125], ["C", 0.0, 0.8333, 0.2125], ["C", 0.0, 0.3333, 0.2125], ["H", 0.1667, 0.6667, 0.2338], ["H", 0.3333, 0.0, 0.2338], ["H", 0.1667, 0.1667, 0.2338], ["H", 0.3333, 0.5, 0.2338], ["H", 0.5, 0.8333, 0.2338], ["H", 0.5, 0.3333, 0.2338], ["H", 0.6667, 0.6667, 0.2338], ["H", 0.8333, 0.0, 0.2338], ["H", 0.6667, 0.1667, 0.2338], ["H", 0.8333, 0.5, 0.2338], ["H", 0.0, 0.8333, 0.2338], ["H", 0.0, 0.3333, 0.2338], ["Sr", 0.9811, 0.1676, 0.9378], ["Sr", 0.6204, 0.898, 0.7875], ["O", 0.6522, 0.357, 0.5752], ["O", 0.1876, 0.1046, 0.6604], ["Sr", 0.6188, 0.5409, 0.7265], ["O", 0.5152, 0.5005, 0.5743], ["O", 0.3326, 0.3599, 0.6967], ["O", 0.0828, 0.4448, 0.7431], ["Sr", 0.7223, 0.4344, 0.9493], ["Sr", 0.5037, 0.4804, 0.6635], ["Sr", 0.1801, 0.6062, 0.931], ["O", 0.7254, 0.4161, 0.7492], ["Sr", 0.4585, 0.8599, 0.6098], ["Al", 0.2075, 0.6818, 0.658], ["Al", 0.8609, 0.4517, 0.6644], ["O", 0.9971, 0.0048, 0.9706], ["O", 0.7225, 0.9754, 0.6838], ["O", 0.8643, 0.9546, 0.8504], ["Sr", 0.3877, 0.0159, 0.6683], ["O", 0.5782, 0.2693, 0.8252], ["O", 0.1952, 0.3476, 0.5782], ["O", 0.6625, 0.8428, 0.9677], ["O", 0.4617, 0.0318, 0.8573], ["O", 0.1619, 0.3976, 0.9093], ["Al", 0.7648, 0.1263, 0.6635], ["Sr", 0.1312, 0.4113, 0.6943], ["O", 0.8759, 0.7592, 0.7279], ["O", 0.2315, 0.9025, 0.8939], ["Sr", 0.795, 0.2659, 0.7314], ["O", 0.4371, 0.9934, 0.7986], ["Sr", 0.3665, 0.0307, 0.9328], ["O", 0.3041, 0.0734, 0.71], ["Sr", 0.2076, 0.7392, 0.8094], ["Sr", 0.0348, 0.3417, 0.6096], ["O", 0.0401, 0.578, 0.6764], ["O", 0.2753, 0.5644, 0.7899], ["O", 0.8424, 0.1537, 0.579], ["O", 0.5382, 0.4993, 0.9677], ["O", 0.9867, 0.5049, 0.9648], ["Sr", 0.6875, 0.4618, 0.7945], ["O", 0.2939, 0.2534, 0.8616], ["Sr", 0.8506, 0.9599, 0.7286], ["Al", 0.2347, 0.1724, 0.6953], ["Al", 0.2506, 0.5914, 0.7553], ["O", 0.4892, 0.3618, 0.6208], ["O", 0.8685, 0.4434, 0.6299], ["O", 0.4167, 0.5944, 0.747], ["Sr", 0.0723, 0.6598, 0.6007], ["O", 0.3038, 0.7321, 0.8544], ["O", 0.3111, 0.6715, 0.5781], ["Sr", 0.7364, 0.5766, 0.6164], ["Sr", 0.7015, 0.2242, 0.6039], ["O", 0.6108, 0.7303, 0.6363], ["O", 0.753, 0.5281, 0.6723], ["Al", 0.5153, 0.8405, 0.9524], ["O", 0.1877, 0.864, 0.5761], ["O", 0.3526, 0.3491, 0.7863], ["O", 0.6169, 0.6952, 0.6923], ["Sr", 0.4026, 0.021, 0.7515], ["Sr", 0.0801, 0.0042, 0.8787], ["Al", 0.9976, 0.8645, 0.9523], ["Sr", 0.492, 0.8014, 0.7145], ["O", 0.482, 0.8384, 0.9189], ["O", 0.0132, 0.2654, 0.8316], ["O", 0.2617, 0.7592, 0.7514], ["O", 0.1622, 0.9047, 0.8384], ["O", 0.6387, 0.0136, 0.7437], ["Sr", 0.0907, 0.2976, 0.7873], ["Sr", 0.9162, 0.8293, 0.8156], ["O", 0.3329, 0.7802, 0.6824], ["O", 0.537, 0.298, 0.9188], ["O", 0.8214, 0.2879, 0.6821], ["O", 0.8573, 0.6806, 0.5781], ["O", 0.499, 0.9854, 0.9677], ["Sr", 0.9812, 0.6375, 0.7506], ["Sr", 0.5157, 0.2751, 0.8736], ["O", 0.2245, 0.5508, 0.6398], ["O", 0.1509, 0.8478, 0.9652], ["O", 0.9711, 0.4584, 0.5755], ["O", 0.0157, 0.0077, 0.5781], ["Al", 0.006, 0.0692, 0.6646], ["O", 0.2177, 0.8252, 0.6377], ["Sr", 0.3886, 0.5474, 0.6056], ["O", 0.8187, 0.1798, 0.9671], ["Al", 0.4877, 0.3366, 0.5867], ["O", 0.9301, 0.1578, 0.6466], ["O", 0.6896, 0.0522, 0.8277], ["O", 0.8547, 0.6957, 0.9664], ["Al", 0.278, 0.8817, 0.8623], ["O", 0.949, 0.6463, 0.7957], ["Al", 0.4257, 0.5353, 0.7815], ["Sr", 0.3095, 0.1655, 0.8197], ["Sr", 0.3568, 0.3692, 0.9362], ["O", 0.8944, 0.0333, 0.7945], ["Al", 0.6981, 0.8162, 0.6662], ["O", 0.0441, 0.1272, 0.6989], ["O", 0.6147, 0.0715, 0.6428], ["O", 0.1692, 0.3382, 0.967], ["O", 0.5117, 0.0267, 0.5776], ["Al", 0.5499, 0.0926, 0.8258], ["Sr", 0.5565, 0.874, 0.8735], ["Sr", 0.8188, 0.9432, 0.605], ["O", 0.8871, 0.8845, 0.6574], ["Al", 0.8712, 0.0871, 0.8287], ["O", 0.3463, 0.1797, 0.5747], ["Sr", 0.9757, 0.7636, 0.686], ["Sr", 0.1975, 0.0286, 0.6078], ["O", 0.3406, 0.1779, 0.967], ["Sr", 0.1973, 0.4172, 0.8634], ["O", 0.6034, 0.6501, 0.7922], ["O", 0.6294, 0.8121, 0.5778], ["O", 0.3567, 0.685, 0.9668], ["O", 0.0064, 0.9402, 0.922]]}, "structure_after_r2scan": {"lattice_angstrom": [[9.228, 5.328, 0.0], [-9.228, 5.328, 0.0], [0.0, 0.0, 50.354]], "sites_fractional": [["Si", 0.9942, 0.4887, 0.5442], ["Si", 0.1696, 0.838, 0.5442], ["Si", 0.0036, 0.0016, 0.5452], ["Si", 0.172, 0.3339, 0.5453], ["Si", 0.326, 0.6659, 0.5451], ["Si", 0.3313, 0.1648, 0.5406], ["Si", 0.5034, 0.5041, 0.542], ["Si", 0.656, 0.8285, 0.5449], ["Si", 0.4996, 0.0055, 0.5445], ["Si", 0.6688, 0.3383, 0.5425], ["Si", 0.838, 0.6718, 0.5461], ["Si", 0.8348, 0.1613, 0.546], ["C", 0.1606, 0.6639, 0.5325], ["C", 0.3343, 0.0005, 0.5305], ["C", 0.1659, 0.1672, 0.5312], ["C", 0.3348, 0.5031, 0.5321], ["C", 0.4941, 0.8343, 0.5322], ["C", 0.5001, 0.3345, 0.5302], ["C", 0.6701, 0.6695, 0.532], ["C", 0.8306, 0.9948, 0.5331], ["C", 0.6707, 0.1698, 0.5326], ["C", 0.8347, 0.5034, 0.532], ["C", 0.0017, 0.8354, 0.5322], ["C", 0.0014, 0.3273, 0.5321], ["Si", 0.1653, 0.6661, 0.4947], ["Si", 0.3334, 0.9993, 0.4937], ["Si", 0.1655, 0.1666, 0.494], ["Si", 0.3331, 0.5007, 0.4944], ["Si", 0.4986, 0.8334, 0.4946], ["Si", 0.5001, 0.3336, 0.4933], ["Si", 0.6681, 0.6678, 0.4944], ["Si", 0.8329, 0.9989, 0.495], ["Si", 0.6679, 0.1671, 0.4946], ["Si", 0.834, 0.5013, 0.4944], ["Si", 0.9999, 0.8334, 0.4947], ["Si", 0.0002, 0.3316, 0.4946], ["C", 0.1667, 0.5, 0.4818], ["C", 0.3333, 0.8333, 0.4818], ["C", 0.1667, 1.0, 0.4818], ["C", 0.3333, 0.3333, 0.4818], ["C", 0.5, 0.6667, 0.4818], ["C", 0.5, 0.1667, 0.4818], ["C", 0.6667, 0.5, 0.4818], ["C", 0.8333, 0.8333, 0.4818], ["C", 0.6667, 1.0, 0.4818], ["C", 0.8333, 0.3333, 0.4818], ["C", 0.0, 0.6667, 0.4818], ["C", 0.0, 0.1667, 0.4818], ["Si", 0.1667, 0.5, 0.4442], ["Si", 0.3333, 0.8333, 0.4442], ["Si", 0.1667, 1.0, 0.4442], ["Si", 0.3333, 0.3333, 0.4442], ["Si", 0.5, 0.6667, 0.4442], ["Si", 0.5, 0.1667, 0.4442], ["Si", 0.6667, 0.5, 0.4442], ["Si", 0.8333, 0.8333, 0.4442], ["Si", 0.6667, 1.0, 0.4442], ["Si", 0.8333, 0.3333, 0.4442], ["Si", 0.0, 0.6667, 0.4442], ["Si", 0.0, 0.1667, 0.4442], ["C", 0.1667, 0.6667, 0.4317], ["C", 0.3333, 0.0, 0.4317], ["C", 0.1667, 0.1667, 0.4317], ["C", 0.3333, 0.5, 0.4317], ["C", 0.5, 0.8333, 0.4317], ["C", 0.5, 0.3333, 0.4317], ["C", 0.6667, 0.6667, 0.4317], ["C", 0.8333, 0.0, 0.4317], ["C", 0.6667, 0.1667, 0.4317], ["C", 0.8333, 0.5, 0.4317], ["C", 0.0, 0.8333, 0.4317], ["C", 0.0, 0.3333, 0.4317], ["Si", 0.1667, 0.6667, 0.3942], ["Si", 0.3333, 0.0, 0.3942], ["Si", 0.1667, 0.1667, 0.3942], ["Si", 0.3333, 0.5, 0.3942], ["Si", 0.5, 0.8333, 0.3942], ["Si", 0.5, 0.3333, 0.3942], ["Si", 0.6667, 0.6667, 0.3942], ["Si", 0.8333, 0.0, 0.3942], ["Si", 0.6667, 0.1667, 0.3942], ["Si", 0.8333, 0.5, 0.3942], ["Si", 0.0, 0.8333, 0.3942], ["Si", 0.0, 0.3333, 0.3942], ["C", 1.0, 0.5, 0.3818], ["C", 0.1667, 0.8333, 0.3818], ["C", 0.0, 0.0, 0.3818], ["C", 0.1667, 0.3333, 0.3818], ["C", 0.3333, 0.6667, 0.3818], ["C", 0.3333, 0.1667, 0.3818], ["C", 0.5, 0.5, 0.3818], ["C", 0.6667, 0.8333, 0.3818], ["C", 0.5, 1.0, 0.3818], ["C", 0.6667, 0.3333, 0.3818], ["C", 0.8333, 0.6667, 0.3818], ["C", 0.8333, 0.1667, 0.3818], ["Si", 1.0, 0.5, 0.3442], ["Si", 0.1667, 0.8333, 0.3442], ["Si", 0.0, 0.0, 0.3442], ["Si", 0.1667, 0.3333, 0.3442], ["Si", 0.3333, 0.6667, 0.3442], ["Si", 0.3333, 0.1667, 0.3442], ["Si", 0.5, 0.5, 0.3442], ["Si", 0.6667, 0.8333, 0.3442], ["Si", 0.5, 1.0, 0.3442], ["Si", 0.6667, 0.3333, 0.3442], ["Si", 0.8333, 0.6667, 0.3442], ["Si", 0.8333, 0.1667, 0.3442], ["C", 0.1667, 0.6667, 0.3317], ["C", 0.3333, 0.0, 0.3317], ["C", 0.1667, 0.1667, 0.3317], ["C", 0.3333, 0.5, 0.3317], ["C", 0.5, 0.8333, 0.3317], ["C", 0.5, 0.3333, 0.3317], ["C", 0.6667, 0.6667, 0.3317], ["C", 0.8333, 0.0, 0.3317], ["C", 0.6667, 0.1667, 0.3317], ["C", 0.8333, 0.5, 0.3317], ["C", 0.0, 0.8333, 0.3317], ["C", 0.0, 0.3333, 0.3317], ["H", 0.1667, 0.6667, 0.3104], ["H", 0.3333, 0.0, 0.3104], ["H", 0.1667, 0.1667, 0.3104], ["H", 0.3333, 0.5, 0.3104], ["H", 0.5, 0.8333, 0.3104], ["H", 0.5, 0.3333, 0.3104], ["H", 0.6667, 0.6667, 0.3104], ["H", 0.8333, 0.0, 0.3104], ["H", 0.6667, 0.1667, 0.3104], ["H", 0.8333, 0.5, 0.3104], ["H", 0.0, 0.8333, 0.3104], ["H", 0.0, 0.3333, 0.3104], ["Si", 0.996, 0.4968, 0.9978], ["Si", 0.1639, 0.833, 0.9988], ["Si", 1.0, 0.0022, 0.002], ["Si", 0.1657, 0.3342, 0.9985], ["Si", 0.3369, 0.6676, 0.9996], ["Si", 0.3304, 0.1635, 0.999], ["Si", 0.5056, 0.5017, 0.9984], ["Si", 0.6691, 0.836, 0.9998], ["Si", 0.4969, 0.9952, 0.0003], ["Si", 0.6628, 0.3302, 0.0093], ["Si", 0.8339, 0.6728, 0.9998], ["Si", 0.8331, 0.1693, 0.9985], ["C", 0.1654, 0.6654, 0.0106], ["C", 0.3316, 0.9979, 0.0119], ["C", 0.1678, 0.1692, 0.0124], ["C", 0.3358, 0.4999, 0.0112], ["C", 0.5009, 0.8329, 0.0131], ["C", 0.4965, 0.3317, 0.0129], ["C", 0.6677, 0.6685, 0.0122], ["C", 0.8328, 0.0029, 0.0126], ["C", 0.6641, 0.1635, 0.0127], ["C", 0.8313, 0.5011, 0.0118], ["C", 0.0004, 0.8334, 0.0132], ["C", 0.9993, 0.3346, 0.0119], ["Si", 0.1668, 0.6661, 0.049], ["Si", 0.332, 0.9987, 0.0495], ["Si", 0.1668, 0.1673, 0.0497], ["Si", 0.3339, 0.5002, 0.0491], ["Si", 0.4997, 0.8326, 0.05], ["Si", 0.4981, 0.3329, 0.0508], ["Si", 0.6667, 0.6676, 0.0496], ["Si", 0.8334, 0.0008, 0.0498], ["Si", 0.6661, 0.1648, 0.0508], ["Si", 0.834, 0.5012, 0.0506], ["Si", 0.0, 0.8334, 0.0501], ["Si", 0.0007, 0.3335, 0.0492], ["C", 0.1667, 0.5, 0.0624], ["C", 0.3333, 0.8333, 0.0624], ["C", 0.1667, 1.0, 0.0624], ["C", 0.3333, 0.3333, 0.0624], ["C", 0.5, 0.6667, 0.0624], ["C", 0.5, 0.1667, 0.0624], ["C", 0.6667, 0.5, 0.0624], ["C", 0.8333, 0.8333, 0.0624], ["C", 0.6667, 1.0, 0.0624], ["C", 0.8333, 0.3333, 0.0624], ["C", 0.0, 0.6667, 0.0624], ["C", 0.0, 0.1667, 0.0624], ["Si", 0.1667, 0.5, 0.1], ["Si", 0.3333, 0.8333, 0.1], ["Si", 0.1667, 1.0, 0.1], ["Si", 0.3333, 0.3333, 0.1], ["Si", 0.5, 0.6667, 0.1], ["Si", 0.5, 0.1667, 0.1], ["Si", 0.6667, 0.5, 0.1], ["Si", 0.8333, 0.8333, 0.1], ["Si", 0.6667, 1.0, 0.1], ["Si", 0.8333, 0.3333, 0.1], ["Si", 0.0, 0.6667, 0.1], ["Si", 0.0, 0.1667, 0.1], ["C", 0.1667, 0.6667, 0.1125], ["C", 0.3333, 0.0, 0.1125], ["C", 0.1667, 0.1667, 0.1125], ["C", 0.3333, 0.5, 0.1125], ["C", 0.5, 0.8333, 0.1125], ["C", 0.5, 0.3333, 0.1125], ["C", 0.6667, 0.6667, 0.1125], ["C", 0.8333, 0.0, 0.1125], ["C", 0.6667, 0.1667, 0.1125], ["C", 0.8333, 0.5, 0.1125], ["C", 0.0, 0.8333, 0.1125], ["C", 0.0, 0.3333, 0.1125], ["Si", 0.1667, 0.6667, 0.15], ["Si", 0.3333, 0.0, 0.15], ["Si", 0.1667, 0.1667, 0.15], ["Si", 0.3333, 0.5, 0.15], ["Si", 0.5, 0.8333, 0.15], ["Si", 0.5, 0.3333, 0.15], ["Si", 0.6667, 0.6667, 0.15], ["Si", 0.8333, 0.0, 0.15], ["Si", 0.6667, 0.1667, 0.15], ["Si", 0.8333, 0.5, 0.15], ["Si", 0.0, 0.8333, 0.15], ["Si", 0.0, 0.3333, 0.15], ["C", 1.0, 0.5, 0.1624], ["C", 0.1667, 0.8333, 0.1624], ["C", 0.0, 0.0, 0.1624], ["C", 0.1667, 0.3333, 0.1624], ["C", 0.3333, 0.6667, 0.1624], ["C", 0.3333, 0.1667, 0.1624], ["C", 0.5, 0.5, 0.1624], ["C", 0.6667, 0.8333, 0.1624], ["C", 0.5, 1.0, 0.1624], ["C", 0.6667, 0.3333, 0.1624], ["C", 0.8333, 0.6667, 0.1624], ["C", 0.8333, 0.1667, 0.1624], ["Si", 1.0, 0.5, 0.2], ["Si", 0.1667, 0.8333, 0.2], ["Si", 0.0, 0.0, 0.2], ["Si", 0.1667, 0.3333, 0.2], ["Si", 0.3333, 0.6667, 0.2], ["Si", 0.3333, 0.1667, 0.2], ["Si", 0.5, 0.5, 0.2], ["Si", 0.6667, 0.8333, 0.2], ["Si", 0.5, 1.0, 0.2], ["Si", 0.6667, 0.3333, 0.2], ["Si", 0.8333, 0.6667, 0.2], ["Si", 0.8333, 0.1667, 0.2], ["C", 0.1667, 0.6667, 0.2125], ["C", 0.3333, 0.0, 0.2125], ["C", 0.1667, 0.1667, 0.2125], ["C", 0.3333, 0.5, 0.2125], ["C", 0.5, 0.8333, 0.2125], ["C", 0.5, 0.3333, 0.2125], ["C", 0.6667, 0.6667, 0.2125], ["C", 0.8333, 0.0, 0.2125], ["C", 0.6667, 0.1667, 0.2125], ["C", 0.8333, 0.5, 0.2125], ["C", 0.0, 0.8333, 0.2125], ["C", 0.0, 0.3333, 0.2125], ["H", 0.1667, 0.6667, 0.2338], ["H", 0.3333, 0.0, 0.2338], ["H", 0.1667, 0.1667, 0.2338], ["H", 0.3333, 0.5, 0.2338], ["H", 0.5, 0.8333, 0.2338], ["H", 0.5, 0.3333, 0.2338], ["H", 0.6667, 0.6667, 0.2338], ["H", 0.8333, 0.0, 0.2338], ["H", 0.6667, 0.1667, 0.2338], ["H", 0.8333, 0.5, 0.2338], ["H", 0.0, 0.8333, 0.2338], ["H", 0.0, 0.3333, 0.2338], ["Sr", 0.9585, 0.1296, 0.9377], ["Sr", 0.6083, 0.8391, 0.7864], ["O", 0.6542, 0.3516, 0.5754], ["O", 0.1776, 0.0528, 0.6596], ["Sr", 0.6149, 0.4723, 0.7204], ["O", 0.5127, 0.4943, 0.5748], ["O", 0.3212, 0.3019, 0.6972], ["O", 0.0582, 0.3814, 0.7432], ["Sr", 0.7133, 0.4261, 0.9492], ["Sr", 0.4685, 0.4326, 0.6617], ["Sr", 0.1606, 0.5281, 0.9373], ["O", 0.7077, 0.3535, 0.749], ["Sr", 0.4578, 0.8482, 0.6059], ["Al", 0.2028, 0.6273, 0.6598], ["Al", 0.8463, 0.4052, 0.6655], ["O", 0.9979, 0.9925, 0.97], ["O", 0.7152, 0.9253, 0.6817], ["O", 0.8275, 0.8988, 0.8513], ["Sr", 0.3828, 0.967, 0.6675], ["O", 0.5431, 0.2059, 0.8234], ["O", 0.1904, 0.3393, 0.5777], ["O", 0.6637, 0.8382, 0.9675], ["O", 0.4569, 0.9658, 0.8537], ["O", 0.1356, 0.3332, 0.9083], ["Al", 0.7607, 0.079, 0.6621], ["Sr", 0.1139, 0.352, 0.6933], ["O", 0.868, 0.7005, 0.7267], ["O", 0.2656, 0.9431, 0.8898], ["Sr", 0.7808, 0.2059, 0.7306], ["O", 0.4184, 0.924, 0.7967], ["Sr", 0.3546, 0.0066, 0.9347], ["O", 0.2761, 0.0038, 0.709], ["Sr", 0.1878, 0.6817, 0.8109], ["Sr", 0.0188, 0.3112, 0.6083], ["O", 0.0275, 0.531, 0.6763], ["O", 0.2509, 0.5022, 0.7899], ["O", 0.8327, 0.144, 0.5788], ["O", 0.5271, 0.4891, 0.967], ["O", 0.9741, 0.4939, 0.9659], ["Sr", 0.6611, 0.4027, 0.7939], ["O", 0.2847, 0.2223, 0.8602], ["Sr", 0.8281, 0.8926, 0.7258], ["Al", 0.2203, 0.1161, 0.695], ["Al", 0.2246, 0.5306, 0.7555], ["O", 0.478, 0.3284, 0.6194], ["O", 0.8613, 0.4139, 0.6308], ["O", 0.3905, 0.5369, 0.7465], ["Sr", 0.061, 0.6535, 0.6008], ["O", 0.2652, 0.6781, 0.8586], ["O", 0.3061, 0.6584, 0.5777], ["Sr", 0.7275, 0.5444, 0.6167], ["Sr", 0.6854, 0.2034, 0.6044], ["O", 0.6091, 0.6855, 0.6353], ["O", 0.7185, 0.4523, 0.676], ["Al", 0.515, 0.8351, 0.9528], ["O", 0.1848, 0.8568, 0.5764], ["O", 0.3302, 0.2893, 0.784], ["O", 0.6027, 0.645, 0.6915], ["Sr", 0.3791, 0.9521, 0.7505], ["Sr", 0.0706, 0.9876, 0.8784], ["Al", 0.9929, 0.8458, 0.9531], ["Sr", 0.4722, 0.7365, 0.7143], ["O", 0.4943, 0.84, 0.9189], ["O", 0.0094, 0.2026, 0.8309], ["O", 0.2292, 0.6948, 0.7519], ["O", 0.1446, 0.8587, 0.8387], ["O", 0.6241, 0.9493, 0.7424], ["Sr", 0.0725, 0.2339, 0.7856], ["Sr", 0.8945, 0.7672, 0.8188], ["O", 0.3068, 0.7364, 0.6861], ["O", 0.53, 0.2791, 0.9182], ["O", 0.8237, 0.2397, 0.6812], ["O", 0.8492, 0.6818, 0.5792], ["O", 0.4994, 0.9799, 0.968], ["Sr", 0.9564, 0.5727, 0.7519], ["Sr", 0.4793, 0.1931, 0.875], ["O", 0.2293, 0.4863, 0.6476], ["O", 0.1485, 0.8384, 0.9659], ["O", 0.9739, 0.4553, 0.5759], ["O", 0.0189, 0.0104, 0.5777], ["Al", 0.9941, 0.0129, 0.6639], ["O", 0.2298, 0.7677, 0.6372], ["Sr", 0.3753, 0.5287, 0.6056], ["O", 0.8189, 0.1739, 0.967], ["Al", 0.4857, 0.3271, 0.585], ["O", 0.9221, 0.1014, 0.6448], ["O", 0.6888, 0.0225, 0.8213], ["O", 0.8482, 0.6832, 0.9671], ["Al", 0.2688, 0.847, 0.8624], ["O", 0.9273, 0.5873, 0.7974], ["Al", 0.4031, 0.4758, 0.7802], ["Sr", 0.286, 0.1206, 0.8195], ["Sr", 0.3488, 0.3376, 0.936], ["O", 0.8856, 0.9679, 0.7949], ["Al", 0.693, 0.7642, 0.6657], ["O", 0.0299, 0.0694, 0.6983], ["O", 0.6113, 0.0381, 0.6421], ["O", 0.1631, 0.3371, 0.9662], ["O", 0.5016, 0.0234, 0.5768], ["Al", 0.5333, 0.0374, 0.8225], ["Sr", 0.5489, 0.8274, 0.8747], ["Sr", 0.8165, 0.9049, 0.6036], ["O", 0.8823, 0.8248, 0.6586], ["Al", 0.8558, 0.032, 0.8275], ["O", 0.3416, 0.1747, 0.5732], ["Sr", 0.0102, 0.7405, 0.6888], ["Sr", 0.2027, 0.0322, 0.6063], ["O", 0.338, 0.1661, 0.9672], ["Sr", 0.1805, 0.3759, 0.8627], ["O", 0.579, 0.5885, 0.7919], ["O", 0.6247, 0.8102, 0.5769], ["O", 0.3557, 0.6813, 0.9668], ["O", 0.9962, 0.9047, 0.9213]]}, "definitions": "The barrier for holes is the channel's valence edge less the insulator's, and that for electrons is the insulator's conduction edge less the channel's. By our own rule, the glass's valence edge passes over one filled level for every 20 anions, which in oxides usually puts it 0.2 to 0.7 eV under the highest, and with nitrogen can put it further. Its conduction edge passes over up to as many empty levels that are spread over fewer than ten atoms.", "run_times": ["r²SCAN and HSE06 on the channel's crystal (8 atoms): 8 s on 16 vCPUs (Intel Xeon).", "melt, quench and vibrations of the glass with PET-MAD, 6 runs (114 atoms): 2,126 to 2,203 s each on 4 vCPUs (AMD EPYC).", "r²SCAN relaxation of the glass in the DFT code, 6 runs (114 atoms): 162 to 556 s each on 16 vCPUs (AMD EPYC, Intel Xeon).", "levels of the glass in the DFT code, once with HSE06 and twice with dielectric-dependent PBE0, 6 runs (114 atoms): 250 to 429 s each on 16 vCPUs (AMD EPYC).", "melt and quench of the insulator on the channel with PET-MAD, 10 runs (281 atoms): 863 to 1,657 s each on 16 vCPUs (AMD EPYC, Intel Xeon).", "r²SCAN relaxation of the stack in the DFT code, 10 runs (377 atoms): 230 to 572 s each on 16 vCPUs (AMD EPYC, Intel Xeon)."]}